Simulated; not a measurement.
{"formula": "PtCrTaO6", "space_group": "P4_2nm", "property": "relaxed structure and formation energy", "method": {"name": "r²SCAN+U (U = 1 eV on Cr)", "program": "our DFT code", "known_error": "On oxides and halides with a U in our tests, it missed measured formation enthalpies by 0.03 eV per atom and volumes by 1% on average. Its competing phases and elements may have used any of our builds. Put on one zero, their energies agreed within 0.13 meV per atom in nine of ten, but about one magnetic run in fifty ended in another state."}, "notes": ["A learned potential took the relaxation's first steps, and DFT finished it. No distortion of lower symmetry was looked for, except any that an order of spins or orbitals brings, so the crystal may be unstable against one.", "The values with spin–orbit coupling rest on a further run, with no atom moved and the spins started along c. All the others leave it out. In our tests on six compounds, our DFT code and VASP differed by 0.01 eV per atom on average in the coupling's effect on the formation energy.", "The hull is built from a list of measured and predicted phases of these elements, in the same method. Most of those were relaxed by a learned potential and then loosely by DFT, which in a few left the potential's cell as it was.", "The energies of the metals with a U, and of O₂, F₂ and Cl₂, each have a shift that is fitted to measured formation enthalpies.", "A label such as O1 counts that element's sites, in the structure's order.", "The formation energy is relative to fcc Pt, Cr's fitted energy, bcc Ta and O₂'s fitted energy.", "Our list of phases has no other structure of this formula, so none was compared.", "Its gap is called direct or indirect in the zone of the magnetic cell, which is twice as large as the crystal's primitive cell and folds its bands.", "In our tests on oxides, the gap in r²SCAN with a U missed measured ones by 0.5 eV on average, and was about as often too wide as too narrow.", "r²SCAN+U can choose the wrong magnetic order, or give one to a crystal that really has none."], "structure": {"cell": {"a": 4.621, "c": 9.185}, "sites": [["Pt", "2a", 0, 0, 0], ["Cr", "2a", 0, 0, 0.3341], ["Ta", "2a", 0, 0, 0.6657], ["O", "4c", 0.1934, 0.1934, 0.1695], ["O", "4c", 0.1951, 0.1951, 0.5031], ["O", "4c", 0.1972, 0.1972, 0.8292]], "relaxed_in": "r²SCAN+U (U = 1 eV on Cr)", "before_relaxation": {"source": "a calculated one from the Alexandria database", "space_group": "P4_2nm", "cell": {"a": 4.682, "c": 9.308}, "sites": [["Pt", "2a", 0, 0, 0], ["Cr", "2a", 0, 0, 0.3337], ["Ta", "2a", 0, 0, 0.6649], ["O", "4c", 0.1941, 0.1941, 0.1689], ["O", "4c", 0.1954, 0.1954, 0.5045], ["O", "4c", 0.1953, 0.1953, 0.8286]]}}, "values": {"formation_energy_eV_per_atom": -2.144, "energy_above_hull_meV_per_atom": 13, "band_gap_eV": 1.29, "gap_is_direct": false, "least_direct_gap_eV": 1.38, "density_g_per_cm3": 8.87, "volume_Å3_per_atom": 10.9, "magnetic_order": "antiferromagnetic", "kind_of_order_is_decided_in_this_method": true, "net_moment_μB_per_formula_unit": 0.0, "formation_energy_with_spin_orbit_eV_per_atom": -2.155, "band_gap_with_spin_orbit_eV": 1.28, "dimensions_of_bonding": 3, "is_polar": true, "nearest_neighbours_Å": {"Ta–O": 1.96, "Cr–O": 1.97, "Pt–O": 1.99}, "neighbours": {"Pt": "6 O (2 at 1.99, 2 at 2.00 and 2 at 2.03 Å) [PtO₆ octahedron, angles 78 to 102°]", "Cr": "6 O (2 at 1.97, 2 at 1.98 and 2 at 2.01 Å) [CrO₆ octahedron, angles 79 to 101°]", "Ta": "6 O (2 at 1.96, 2 at 1.98 and 2 at 2.00 Å) [TaO₆ octahedron, angles 81 to 99°]", "O1": "1 Cr at 1.97 Å, 1 Ta at 2.00 Å and 1 Pt at 2.00 Å", "O2": "1 Ta at 1.96 Å, 1 Pt at 1.99 Å and 1 Cr at 2.01 Å", "O3": "1 Ta at 1.98 Å, 1 Cr at 1.98 Å and 1 Pt at 2.03 Å"}, "shortest_distances_of_other_pairs_Å": {"Cr–Ta": 3.05, "Pt–Cr": 3.07, "Pt–Ta": 3.07}, "lowest_mixture_of_other_formulas": [{"formula": "CrTaO4", "space_group": "I4_1md", "share_of_atoms": 0.667, "formation_energy_eV_per_atom": -2.875, "structure_is_from": "the Materials Project"}, {"formula": "PtO2", "space_group": "Pnnm", "share_of_atoms": 0.333, "formation_energy_eV_per_atom": -0.724, "structure_is_from": "the Materials Project"}], "energy_above_that_mixture_meV_per_atom": 13}, "notes_on_the_results": {"notes": ["Through its 6 O, Pt shares edges with 1 Cr and 1 Ta, and corners with 4 Cr and 4 Ta. Through its 6 O, Cr shares edges with 1 Pt and 1 Ta, and corners with 4 Pt and 4 Ta. Through its 6 O, Ta shares edges with 1 Pt and 1 Cr, and corners with 4 Pt and 4 Cr.", "Occupations of the d shells' natural orbitals, out of 1 for each spin, with U = 1 eV on Cr: Cr, majority 0.97 × 3, 0.30 × 2 and minority 0.24, 0.23, 0.10, 0.09, 0.06."]}, "run_times": {"relaxation_and_ground_state": ["The learned potential PET-OMat, first guess at the structure, which DFT may not use (18 atoms): 10 s on 4 vCPUs (AMD EPYC).", "Our DFT code, r²SCAN+U single point, 7 runs (18 atoms): from 12 s (100 k-points, light settings) to 38 s (192 k-points, spin-polarised) on 4 vCPUs (AMD EPYC), summing to 3.0 min.", "Our DFT code, r²SCAN+U single point, 8 runs (spin-polarised): from 15 s (18 atoms, 256 k-points) to 61 s (36 atoms, 96 k-points) on 16 vCPUs (AMD EPYC), summing to 3.5 min.", "Our DFT code, r²SCAN+U relaxation, 2 runs (18 atoms, spin-polarised): 12 s (100 k-points, 2 steps) and 14 s (75 k-points, 6 steps) on 16 vCPUs (AMD EPYC).", "Our DFT code, r²SCAN+U single point with band energies, 4 runs (36 atoms, spin-polarised): from 28 s (24 k-points, bands at 14 k-points) to 1.8 min (96 k-points, bands at 71 k-points) on 16 vCPUs (AMD EPYC), summing to 4.7 min.", "Our DFT code, r²SCAN+U+SOC single point with band energies (36 atoms, 24 k-points, bands at 14 k-points): 62 s on 16 vCPUs (AMD EPYC).", "Together these used 2.8 vCPU-hours."]}}